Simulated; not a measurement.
{"property": "capture of carriers at a defect's level", "host": "wurtzite GaN", "formula": "GaN", "space_group": "P6_3mc", "defect": "Li on a site of Ga next to an interstitial F", "symbol": "Li_Ga–F_i", "level": "(-2/-3)", "series": ["Capture at the levels of Li_Ga–F_i in wurtzite GaN", "Capture at the (-2/-3) level of Li_Ga in wurtzite GaN, alone and with a neighbouring defect", "Capture at the (-2/-3) level of F_i in wurtzite GaN, alone and with a neighbouring defect"], "method": "Every value is calculated by DFT, and not measured, in our plane-wave PAW DFT code. Each is under its method's name: the screened hybrid HSE06; DD-r²SCAN, which is r²SCAN with a share of 1/ε∞ = 0.184 of unscreened exact exchange; the middle-range hybrid HISS; or plain r²SCAN, whose gap is too narrow. The cell has 156 sites, on r²SCAN's lattice, with one mean-value k-point and smooth cutoffs centred on 510 eV (HSE06 and HISS) and 570 eV (DD-r²SCAN and r²SCAN). Each charge's start came from a search of many sites, shapes and spins in r²SCAN and HSE06, on an earlier build. HSE06 relaxed those starts. To find two states that a downhill path joins, one charge's structure is then given the other charge and relaxed. Each method relaxed both states at those spins, and followed each along the line through the minima, with closed shells kept unpolarised. Lower electronic states were searched for at both minima's structures, and not at the other points. The points take a looser SCF tolerance than the default, which moved a test's energy by under 0.2 meV. Where the carrier leaves its orbital on the defect, the difference of the two curves is extended as a straight line. Levels have Kumagai and Oba's correction (Phys. Rev. B 89, 195205), and count from that method's own band edges. The ions beyond the cell are added, as a second vibration that a point charge displaces, to the relaxation energies, Huang–Rhys factors, light, barriers and cross-sections. Cross-sections follow Alkauskas, Yan and Van de Walle (Phys. Rev. B 90, 075202), on each method's anharmonic curves. All take HSE06's electron–phonon coupling with the bands within 26 meV of the edge, uncorrected for the cell's charge, and a point charge's Sommerfeld factor at HSE06's harmonic mean mass. That analysis is by our own code. There is no spin–orbit coupling, dispersion term, vibrational entropy or narrowing of the gap by vibrations.", "lab_check": {"result": "This kind missed most of the marks that were set before it was compared with measurements. Only its levels passed. The figures are HSE06's, mostly for Si, Ge and GaN, and no gate oxide or silicon nitride was checked.", "levels": "Passed in HSE06 and DD-r²SCAN, and missed in the other two. 55 of 57 were found, and missed by 0.13 eV on average (10% of the gap), and by up to 0.67. DD-r²SCAN's missed by 0.13, HISS's by 0.18 and r²SCAN's by 0.28. Differences within a host missed by 0.14 eV, which is 90% of their mean size, though those over 0.2 eV had the right sign in 93% of pairs. The only three in oxides (Ga₂O₃ and ZnO) were all about 0.4 eV too shallow (34 to 71% of their depth). HSE06's gaps of GaN and AlN are 8% too narrow, and the other hybrids' 5 to 16% too wide. Oxides' gaps may be further off.", "relaxation_energies": "Missed. 20 were too large by 0.17 eV on average (53% of the measured mean), as an offset and not a factor, and the other hybrids' were larger still. In GaN about 0.07 eV of that comes from how the measured ones are defined. Changes within a host were good to 28%, and those over 0.1 eV had the right sign in 96% of pairs. Ten phonon energies were 37% too low, largely as they leave out the ions beyond the cell.", "light": "Missed. All 16 energies were too low, by 0.45 eV on average (17%; DD-r²SCAN's missed by 12% and HISS's by 11%) and by up to 1.3 in ZnO, though changes over 0.2 eV within a host all had the right sign. Ten widths in GaN were within 11% on average, but their order was unreliable.", "cross_sections": "Missed badly. 30 of 44 got a value. The 16 that release under three times their relaxation energy were off by a median factor of 10, and by up to 10⁵. The other 14 were off by a median factor of about 6,000, and by up to 10¹⁰ or more, nearly all too low, as were all 7 at attractive centres.", "barriers": "Missed. The cross-sections' own had a value for only 11, which missed by 0.02 eV on average, or as much as their size. Of the 16 classical barriers on the curves, 8 were under 0.1 eV, and the rest were 0.12 to 2.3 eV. So a high barrier or a small cross-section here doesn't show that the real capture is slow."}, "known_error": "A random sample, of 69 levels of 25 defects, was repeated in HSE06 in a cell about twice as large, at one k-point. In gaps over 2 eV the levels moved by 0.3% of the gap on average, the relaxation energies by 1.5% of their mean and the barriers by 5% of theirs. In narrower gaps those were 1.3%, 7% and 27%, the last mostly in a few cases. Cross-sections typically moved under twofold, but at worst by over 10⁵ (in Ge). By the later, fuller set of those repeats, about one in nine distances between the minima, and one in seven Huang–Rhys factors, moved by 10% or more. Searching 26 crossings in all coordinates changed their barriers by about 20% of their mean, and lowered 5 by over 0.1 eV. In a small cell, VASP's HSE06 repeated 172 sums of the two relaxation energies to 0.3% of their mean in the wider gaps, and to 0.5% in the narrower. In one more it ended in another electronic state, and was 55% higher. A barrier that rests on an extended curve is rough. Searching 61 defects again, with three times the random moves, found a lower state at 7 of their 183 stable charges (4%).", "definitions": "Q is the mass-weighted distance along the straight line from the higher charge's minimum (x = 0) to the lower's (x = 1). A charge's relaxation energy is its energy at the other's structure above its own minimum. Its phonon energy is from the cell's curvature along Q about that minimum, and its Huang–Rhys factor counts the phonons in its relaxation. A barrier on the curves is the least classical energy at which the two states meet, with the carrier at its band's edge. Tunnelling or a crossing off the line can make a real activation energy far lower, and a repulsive centre's field adds to it. Marcus's is (released − λ)²/4λ, for the mean relaxation energy λ, where the two are within twofold. A capture is inverted if it releases more than the final charge's relaxation energy. Light's energies are vertical ones, between the level and that band's edge. They're given where they lie in the gap and both charges keep the carrier on the defect, and don't show that it glows. A width is at half height, for a Gaussian. It takes one vibration along the line for all those in the cell, and so is narrower than they would give wherever soft and stiff ones both take part. A cross-section is for direct capture by many phonons alone, into one final structure, and is the coefficient over √(3kT/m), with the density-of-states mass. It leaves out capture through excited or hydrogen-like states, other vibrations, Auger capture and light, so a real one can be far larger. The carrier is taken to be in its band, though many oxides trap holes by themselves. A host's atom between the sites, with an empty site beside it, has sometimes just swung aside by about 1 Å, with its bonds whole. A small v is a vacancy.", "notes_with_values_in_HSE06_unless_they_name_another_method": ["Some of these results are doubtful; see the notes after them."], "band_gap_eV": {"HSE06": 3.21, "DD-r²SCAN": 3.69, "HISS": 4.06, "r²SCAN": 2.36}, "level_above_valence_band_eV": {"HSE06": 2.37, "DD-r²SCAN": 2.63, "HISS": 2.8, "r²SCAN": 1.84}, "distance_between_the_minima_u½Å": {"HSE06": 2.7, "DD-r²SCAN": 2.61, "HISS": 2.58, "r²SCAN": 2.67}, "longest_move_of_an_atom_Å": {"HSE06": 0.37, "DD-r²SCAN": 0.36, "HISS": 0.36, "r²SCAN": 0.36}, "part_of_each_relaxation_energy_from_ions_beyond_the_cell_eV": 0.14, "states": [{"charge": -2, "net_spin_μB": 1, "structure_in_HSE06": "One F lies between the sites, with 1 Li at 1.76 Å, 6 N at 2.18 to 2.76 Å and 4 Ga at 2.20 to 2.43 Å. One Li lies 0.38 Å from a 4-fold site of Ga, with 1 F at 1.76 Å and 3 N at 2.01 to 2.06 Å. Those two atoms are 1.76 Å apart.", "relaxation_energy_eV": {"HSE06": 0.99, "DD-r²SCAN": 1.01, "HISS": 1.08, "r²SCAN": 0.71}, "phonon_energy_meV": {"HSE06": 32, "DD-r²SCAN": 33, "HISS": 35, "r²SCAN": 31}, "Huang_Rhys_factor": {"HSE06": 28.0, "DD-r²SCAN": 28.0, "HISS": 29.0, "r²SCAN": 20.0}}, {"charge": -3, "net_spin_μB": 0, "structure_in_HSE06": "One F lies between the sites, with 1 Li at 1.79 Å, 4 Ga at 1.97 to 2.55 Å and 6 N at 2.36 to 2.48 Å. One Li lies on a 4-fold site of Ga, with 1 F at 1.79 Å and 4 N at 2.06 to 2.28 Å. Those two atoms are 1.79 Å apart.", "relaxation_energy_eV": {"HSE06": 1.06, "DD-r²SCAN": 1.07, "HISS": 1.1, "r²SCAN": 1.0}, "phonon_energy_meV": {"HSE06": 36, "DD-r²SCAN": 37, "HISS": 38, "r²SCAN": 36}, "Huang_Rhys_factor": {"HSE06": 27.0, "DD-r²SCAN": 26.0, "HISS": 27.0, "r²SCAN": 25.0}}], "electron_capture": {"reaction": "Li_Ga–F_i(-2) + e⁻ → Li_Ga–F_i(-3)", "centre": "repulsive", "energy_released_eV": {"HSE06": 0.84, "DD-r²SCAN": 1.06, "HISS": 1.26, "r²SCAN": 0.52}, "barrier_on_the_curves_eV": {"HSE06": 0.01, "DD-r²SCAN": 0.0, "HISS": 0.01, "r²SCAN": 0.06}, "Marcus's_barrier_eV": {"HSE06": 0.01, "DD-r²SCAN": 0.0, "HISS": 0.01, "r²SCAN": 0.03}, "emitted_light_eV": {"HISS": 0.15}, "absorbed_light_that_frees_the_carrier_eV": {"HSE06": 1.83, "DD-r²SCAN": 2.07, "HISS": 2.34, "r²SCAN": 1.23}, "direct_multiphonon_cross_section_at_300_K_cm²": {"HSE06": 9.3e-19, "DD-r²SCAN": 1.5e-18, "HISS": 1.3e-18, "r²SCAN": 1.3e-19}, "its_range_among_the_hybrids_in_decades": 0.2, "in_HSE06": {"coupling_eV_per_u½Å": 0.011, "coupling_taken_at": "Li_Ga–F_i(-3)", "Sommerfeld_factor_at_300_K": 0.0017, "coefficient_at_300_K_cm³_per_s": 2.4e-11, "cross_section_cm²": {"150 K": 1.5e-19, "450 K": 2e-18}, "its_activation_energy_near_300_K_eV": 0.06}}, "hole_capture": {"reaction": "Li_Ga–F_i(-3) + h⁺ → Li_Ga–F_i(-2)", "centre": "attractive", "energy_released_eV": {"HSE06": 2.37, "DD-r²SCAN": 2.63, "HISS": 2.8, "r²SCAN": 1.84}, "barrier_rests_on_an_extended_curve_in": "HSE06, DD-r²SCAN, HISS and r²SCAN", "Marcus's_barrier_eV": {"HSE06": 0.44, "DD-r²SCAN": 0.61, "HISS": 0.67, "r²SCAN": 0.29}, "emitted_light_eV": {"HSE06": 1.38, "DD-r²SCAN": 1.63, "HISS": 1.72, "r²SCAN": 1.13}, "its_width_at_0_K_eV": {"HSE06": 0.44, "DD-r²SCAN": 0.45, "HISS": 0.49}, "absorbed_light_that_frees_the_carrier_eV": {"HISS": 3.91}, "doubts_on_the_cross_section": "An attractive centre often captures much faster through its hydrogen-like states.", "direct_multiphonon_cross_section_at_300_K_cm²": {"HSE06": 1e-19, "DD-r²SCAN": 2.6e-21, "HISS": 8.9e-22, "r²SCAN": 1.7e-17}, "its_range_among_the_hybrids_in_decades": 2.1, "in_HSE06": {"coupling_eV_per_u½Å": 0.016, "coupling_taken_at": "Li_Ga–F_i(-2)", "Sommerfeld_factor_at_300_K": 35.0, "coefficient_at_300_K_cm³_per_s": 1e-12, "cross_section_cm²": {"150 K": 3e-20, "450 K": 5.2e-19}, "its_activation_energy_near_300_K_eV": 0.08}}, "agreement_between_methods": {"the_level_lies": {"in the gap's upper half": "HSE06, DD-r²SCAN, HISS and r²SCAN"}, "the_lower_barrier_on_the_curves_is": {"the electron's": "HSE06, DD-r²SCAN, HISS and r²SCAN"}, "the_electron's_capture_is": {"not inverted": "HSE06, DD-r²SCAN and r²SCAN", "inverted": "HISS"}, "the_hole's_capture_is": {"inverted": "HSE06, DD-r²SCAN, HISS and r²SCAN"}, "range_of_λ_among_the_hybrids_as_percent_of_its_mean": 7}, "atoms_in_HSE06": {"orbital_that_takes_the_carrier": "By Löwdin's projections at x = 0.5 and one k-point, which can make like atoms differ, it has 70% on N4 (mostly p), 6% on N7 (mostly p) and 5% on F1 (mostly p), and 4% on the half of the atoms that is furthest from the defect.", "bonds_and_near_distances_that_change_most_Å_from_-2_to_-3": ["N4–Li1 2.879 → 2.277", "Ga2–F1 2.205 → 1.973", "Ga1–F1 2.203 → 1.973", "N3–Li1 2.059 → 2.183", "N2–Li1 2.059 → 2.182", "Ga5–N4 1.882 → 1.828"], "columns": "atom | place at x = 0, in Å from the defect's middle | move to x = 1, in Å | moments at x = 0 and 1, in μB | Bader charges likewise", "nearest_atoms": ["F1 | 0.00 0.63 0.61 | 0.00 0.33 -0.15 | 0.08 0.00 | -0.84 -0.87", "Li1 | 0.00 -0.63 -0.61 | 0.00 -0.04 0.35 | 0.01 0.00 | 0.88 0.88", "N1 | 0.00 -2.62 -0.90 | 0.00 -0.01 0.00 | 0.01 0.00 | -1.74 -1.73", "N2 | 1.81 0.26 -1.03 | 0.02 0.00 0.03 | 0.00 0.00 | -1.73 -1.73", "N3 | -1.81 0.25 -1.04 | -0.02 0.00 0.03 | 0.00 0.00 | -1.73 -1.73", "N4 | 0.00 -0.81 2.26 | 0.00 -0.01 -0.24 | 0.70 0.00 | -1.24 -1.70", "Ga1 | 1.56 1.94 -0.23 | -0.01 0.02 -0.01 | 0.00 0.00 | 1.74 1.76", "Ga2 | -1.56 1.94 -0.23 | 0.01 0.02 -0.01 | 0.00 0.00 | 1.74 1.76", "Ga3 | 1.62 0.24 2.38 | -0.06 -0.05 -0.05 | 0.02 0.00 | 1.72 1.69", "Ga4 | -1.62 0.24 2.38 | 0.06 -0.05 -0.05 | 0.02 0.00 | 1.72 1.69", "N5 | -1.65 2.08 1.76 | -0.02 0.00 0.01 | 0.00 0.00 | -1.67 -1.67", "N6 | 1.65 2.08 1.76 | 0.02 0.00 0.01 | 0.00 0.00 | -1.67 -1.67", "Ga5 | 0.00 -2.68 2.38 | 0.00 0.08 0.00 | 0.03 0.00 | 1.69 1.68", "N7 | -0.01 -2.60 4.35 | 0.00 -0.02 0.01 | 0.06 0.00 | -1.68 -1.70"]}, "curves_in_HSE06": {"columns": "x | Q in u½Å | the cell's energy in eV above its own minimum, of Li_Ga–F_i(-2) | of Li_Ga–F_i(-3). Brackets mark a point that the curve leaves out, as one charge's electrons are changing their state there or before it, and a dash one that wasn't obtained.", "points": ["-1.66 | -4.48 | 2.587 | (5.434)", "-1.21 | -3.28 | 1.396 | 3.992", "-0.80 | -2.17 | 0.607 | 2.750", "0.00 | 0.00 | 0.000 | 0.916", "0.25 | 0.68 | 0.055 | 0.537", "0.50 | 1.35 | 0.215 | 0.251", "0.75 | 2.03 | 0.479 | 0.067", "1.00 | 2.70 | 0.842 | 0.000", "1.37 | 3.70 | (1.089) | 0.176", "1.66 | 4.50 | – | 0.645", "1.94 | 5.24 | – | 1.458", "2.18 | 5.91 | – | 2.679"]}, "host_crystal": {"primitive_cell_Å": ["3.1839 0.0000 0.0000", "-1.5920 2.7574 0.0000", "0.0000 0.0000 5.1846"], "supercell_matrix": [[3, -1, 1], [-2, -3, 2], [1, -2, -2]], "nearest_image_Å": 12.6, "means_over_directions_in_r²SCAN": {"optical_permittivity": 5.43, "static_permittivity": 9.95, "mean_longitudinal_optical_phonon_meV": 91}, "masses_of_one_band_and_valley_in_HSE06": {"electron": {"density_of_states": 0.2, "harmonic_mean": 0.2}, "hole": {"density_of_states": 1.4, "harmonic_mean": 0.51}}}, "notes_on_the_results": {"notes_with_values_in_HSE06_unless_they_name_another_method": ["In the search for starts this pair at -3 lay above its separated parts at every Fermi level, so there it isn't bound, and would last only while they can't move.", "In r²SCAN the carrier changes its orbital on the defect between the minima. The curves keep to one orbital, so barriers beyond that change are less sure."]}, "run_times": ["HSE06 relaxation and search for lower electronic states in our DFT code, 3 runs (157 atoms): 25 to 33 s each on one H100.", "HSE06 in our DFT code: both charges' relaxations, the points of both curves, and the searches for lower electronic states (157 atoms): 188 s on one H100.", "HSE06 relaxation of the perfect supercell, and band edges in the primitive cell, in our DFT code (156 atoms): 16 s on one H200.", "HSE06 electron–phonon couplings with the band edges in our DFT code (157 atoms): 134 s on one H100.", "DD-r²SCAN in our DFT code: both charges' relaxations, the points of both curves, and the searches for lower electronic states (157 atoms): 228 s on one H100.", "DD-r²SCAN relaxation of the perfect supercell, and band edges in the primitive cell, in our DFT code (156 atoms): 23 s on one H200.", "HISS in our DFT code: both charges' relaxations, the points of both curves, and the searches for lower electronic states (157 atoms): 232 s on one H100.", "HISS relaxation of the perfect supercell, and band edges in the primitive cell, in our DFT code (156 atoms): 27 s on one H200.", "r²SCAN in our DFT code: both charges' relaxations, the points of both curves, and the searches for lower electronic states (157 atoms): 937 s on 32 vCPUs (Intel Xeon 6975P-C).", "r²SCAN relaxation of the perfect supercell, and band edges in the primitive cell, in our DFT code (156 atoms): 24 s on 32 vCPUs (AMD EPYC)."]}